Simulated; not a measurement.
{"formula": "ZrCo5P2", "space_group": "Immm", "property": "electric field gradients and quadrupole couplings", "method": {"name": "r²SCAN", "program": "dft", "known_error": "In our tests on 74 crystals, none a known magnet or with a U, 83 quadrupole couplings lay typically 10% from the measured ones, but small ones can be far off, and in four salts with nearly degenerate d orbitals Fe's Mössbauer splittings were mostly 1.6 to 3 times too large."}, "notes": ["The gradients are for atoms at rest. Vzz is the tensor's principal value of largest size. A coupling is the size of eQVzz/h, for the isotope's tabulated quadrupole moment Q (Stone, IAEA, INDC(NDS)-0833, 2021). A site's number counts its element's sites in the structure's order.", "The gradients are those of the magnetic state, whose order, uneven filling of the orbitals or slight distortion can give a site a gradient or an asymmetry that the structure's symmetry forbids. Where it makes a site's atoms differ, the largest is given. An NQR line leaves out the hyperfine field of that order, which would split it.", "The remaining notes are on the crystal's structure and ground state.", "r²SCAN puts the magnetic metals Cr, Fe and Co too low in energy beside many of their compounds, so one that has been made can seem unstable, most of all where that element is among its competing phases.", "r²SCAN can give a metal moments that are too large, or that the real one lacks, and can choose the wrong order."], "caution": "Some of these results are doubtful; see the notes after them.", "values": {"sites": {"Zr": {"Vzz_1e21_V_per_m2": 5.45, "asymmetry": 0.2, "isotope": "91Zr", "quadrupole_coupling_size_MHz": 23.2, "highest_NQR_line_MHz": 6.91}, "Co1": {"Vzz_1e21_V_per_m2": -1.77, "asymmetry": 0.94, "Vzz_axis": "along a", "isotope": "59Co", "quadrupole_coupling_size_MHz": 18.0, "highest_NQR_line_MHz": 3.49}, "Co2": {"Vzz_1e21_V_per_m2": -1.96, "asymmetry": 0.23, "Vzz_axis": "along b", "isotope": "59Co", "quadrupole_coupling_size_MHz": 19.9, "highest_NQR_line_MHz": 4.25}, "P": {"Vzz_1e21_V_per_m2": 2.89, "asymmetry": 0.59}}}, "structure": {"cell": {"a": 3.488, "b": 6.292, "c": 8.56}, "sites": [["Zr", "2a", 0, 0, 0], ["Co", "2d", 0.5, 0, 0.5], ["Co", "8l", 0, 0.1933, 0.3533], ["P", "4j", 0.5, 0, 0.2508]], "relaxed_in": "r²SCAN", "starting_structure": "a calculated one from the Alexandria database"}, "ground_state": {"method": "r²SCAN", "program": "dft", "energy_above_hull_meV_per_atom": 146, "magnetic_order": "antiferromagnetic"}, "notes_on_the_results": {"notes": ["By Löwdin's projections, Co1's d orbitals hold 7.92 electrons, and dxy + dx²−y² − (dxz + dyz)/2 − dz² is −0.01, with z along the axis of Vzz; Co2's d orbitals hold 7.98 electrons, and dxy + dx²−y² − (dxz + dyz)/2 − dz² is +0.02, with z along the axis of Vzz. These counts move charge from anions to cations, so they compare only between sites with like neighbours, and to about 0.03 electron. A positive imbalance makes Vzz more positive, but uneven p orbitals, which aren't counted, often outweigh it.", "At Zr and P, a coarser mesh of k-points may change the gradient by up to a quarter, or by 0.04 × 10²¹ V/m² where it is small.", "Where the asymmetry is near 1, Vzz's sign and axis say little."]}, "run_times": {"this_property": ["r²SCAN single point with electric field gradients, 2 runs (16 atoms, spin-polarised): 71 s (490 k-points) and 2.5 min (1,040 k-points) on 16 vCPUs (AMD EPYC).", "r²SCAN single point (16 atoms, 540 k-points, spin-polarised): 2.1 min on 16 vCPUs (Intel Xeon).", "Together these used 93 vCPU-minutes."]}}